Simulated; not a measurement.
{"formula": "Ba2Mg5In3", "space_group": "P-4m2", "property": "optical response and colour of a metal", "method": {"name": "r²SCAN", "program": "dft", "known_error": "In our tests on 21 metals, its reflectance near 633 nm missed the measured one by 4 percentage points in the median, but by 19 to 28 in copper, TiN and AuAl₂, and in an earlier test by 38 in VN."}, "notes": ["The spectrum is that of independent particles, without local fields or spin–orbit coupling. The free electrons' damping isn't calculated, but taken as 0.1 eV. The transitions between bands are smeared by 0.1 eV, and their lifetimes, which would smooth peaks and dips, are left out.", "A reflectance is a flat surface's at normal incidence, and the colour is that of its mirror reflection in daylight. They and ε are means over polarisations. The film is free-standing and has that mean ε, and the sunlight is AM1.5G. The sphere is far smaller than the wavelength, and a value for a range is a mean over photon energy.", "The lowest plasmon is taken as the first energy at which ε₁ rises through zero with an ε₂ under 2, or under 5 if that zero is sharp. The strongest peak of energy loss can lie far higher. Over 8 eV ε₁ often grazes zero, so the plasmon can be many eV wide, and another zero could have counted. Its energy hasn't been tested against measurement."], "values": {"unscreened_plasma_energy_of_free_electrons_eV": 4.16, "least_unscreened_plasma_energy_over_polarisations_eV": 3.09, "polarisation_of_plasmon_and_onset": "across c", "lowest_plasmon_eV": 10.0, "interband_onset_eV": null, "reflectance_percent": {"450 nm": 61, "550 nm": 56, "633 nm": 57, "650 nm": 57}, "permittivity_at_633_nm": {"ε1": -4.0, "ε2": 20}, "interband_ε2": {"0.5 eV": 44, "0.75 eV": 28, "1 eV": 14, "1.25 eV": 17, "1.5 eV": 21, "2 eV": 19, "3 eV": 11, "5 eV": 2.6}, "plasmonic_quality_−ε1/ε2_at_633_nm": 0.2, "colour_CIELAB": {"L*": 80, "a*": 2, "b*": -3, "C*": 4}, "sunlight_absorbed_by_an_opaque_piece_percent": 39, "daylight_through_a_10_nm_film_percent": 25, "width_of_hyperbolic_range_eV": 0.0, "absorption_of_a_small_sphere_in_water_um2_per_um3": {"400 to 700 nm": 17, "700 to 1350 nm": 7.2}, "mean_interband_ε2_from_800_to_2500_nm": 22}, "structure": {"cell": {"a": 4.824, "c": 13.146}, "sites": [["Ba", "2g", 0, 0.5, 0.2661], ["Mg", "1a", 0, 0, 0], ["Mg", "1b", 0.5, 0.5, 0], ["Mg", "1c", 0.5, 0.5, 0.5], ["Mg", "2g", 0, 0.5, 0.8556], ["In", "1d", 0, 0, 0.5], ["In", "2g", 0, 0.5, 0.6335]], "relaxed_in": "r²SCAN", "starting_structure": "a calculated one from the Alexandria database"}, "ground_state": {"method": "r²SCAN", "program": "dft", "energy_above_hull_meV_per_atom": 86, "magnetic_order": "none"}, "notes_on_the_results": {"notes": ["The free electrons' plasma energy is 4.16 eV (4.6 across c and 3.1 along c). The plasmon is given for light polarised across c, where the crystal conducts best. That polarisation's ε₁ first rises through zero at 1.18 eV, but with an ε₂ of 13 that is too damped to count as a plasmon. The lowest zero that is sharp, or has little loss, is the plasmon at 10.00 eV.", "Up to 8 eV, the mean ε₂ of the transitions between bands has a local peak of 23 at 1.4 eV. For light polarised across c, the ε₂ of the transitions between bands is already over 1 at 0.3 eV, the lowest energy that is looked at, so no onset is given. A clear window, in which it stays under 1 just above the plasmon, is looked for only where the plasmon lies under 5 eV.", "At 633 nm, depending on the polarisation, it reflects 55% across c and 62% along c, a contrast of 6 points by the unrounded values.", "Between 0.5 and 5 eV, a small sphere of it in water absorbs with its most prominent peak at 1.13 eV, where its cross-section for each volume is 9.1 μm² per μm³ and ε is −3.7 + 12i for the polarisation that absorbs most. By 5 eV that cross-section has risen further, to 195. The sphere's plasmon needs ε₁ near −3.5 and a small ε₂.", "From 1.39 eV to 1.80 eV, ε₁ is negative for one polarisation and positive for another. But to count as hyperbolic it has to be larger in size than ε₂ in both, and no such range is 0.05 eV wide. Within that stretch it comes nearest at 1.61 eV, where ε is −3.7 + 18i across c and 4.5 + 22i along c.", "The remaining notes are on the crystal's structure and ground state.", "Another structure of this formula, one from Alexandria in space group Ibam, lies 45 meV per atom below the crystal."]}, "run_times": {"this_property": ["r²SCAN single point with independent-particle optics (10 atoms, 196 k-points, 98-point k-mesh for the optics, 150 bands, k·p interpolation between the k-points): 89 s on 4 vCPUs (Intel Xeon)."]}}